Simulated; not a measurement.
{"formula": "NbNi6Ge", "space_group": "P-6m2", "property": "plasma frequency and Fermi velocity", "method": {"name": "r²SCAN", "program": "The DFT code and BoltzTraP2 26.3.1", "known_error": "In our tests on 28 metals, its plasma frequencies missed the measured ones by 13% in the median and were mostly too high, most of all in the magnets Fe and FeSn, at 1.7 and 2.6 times the measured."}, "notes": ["BoltzTraP2 interpolated the bands from 189 irreducible k-points. The sums over the Fermi surface are at 300 K, without spin–orbit coupling. The plasma frequency is Drude's, unscreened. All electrons are taken to have one mean free path λ, which isn't calculated. Correlations that make electrons heavier are left out."], "values": {"plasma_frequency_eV": 2.75, "rms_fermi_velocity_1e5_m_per_s": 3.12, "resistivity_times_mean_free_path_1e-16_ohm_m2": 20.9, "lowest_plasma_frequency_eV": 2.02, "highest_plasma_frequency_eV": 3.82, "resistivity_times_mean_free_path_along_best_axis_1e-16_ohm_m2": 10.8, "resistivity_times_mean_free_path_along_worst_axis_1e-16_ohm_m2": 39.0}, "structure": {"cell": {"a": 5.069, "c": 4.15}, "sites": [["Nb", "1a", 0, 0, 0], ["Ni", "3j", 0.5011, 0.4989, 0], ["Ni", "3k", 0.828, 0.172, 0.5], ["Ge", "1d", "1/3", "2/3", 0.5]], "relaxed_in": "r²SCAN", "starting_structure": "a calculated one from the Alexandria database"}, "ground_state": {"method": "r²SCAN", "program": "dft", "energy_above_hull_meV_per_atom": 88, "magnetic_order": "none"}, "notes_on_the_results": {"notes": ["The plasma frequency is 2.02 eV in the ab plane and 3.82 along c, with a root mean square of 2.75. On their own k-mesh, these sums have 0.34 states per eV and atom at the Fermi level.", "The resistivity times λ is 39.0 × 10⁻¹⁶ Ω m² in the ab plane and 10.8 along c, with a harmonic mean of 20.9."]}, "run_times": {"this_property": ["r²SCAN single point with band energies, 2 runs (8 atoms, 640 k-points): 23 s (bands at 72 k-points) and 38 s (bands at 189 k-points) on 4 vCPUs (Intel Xeon).", "r²SCAN single point with band energies (8 atoms, 640 k-points, bands at 320 k-points): 19 s on 16 vCPUs (Intel Xeon).", "BoltzTraP2, band interpolation and Boltzmann transport, 2 runs (8 atoms, 5 bands): 4 s (72 irreducible k-points) and 4 s (189 irreducible k-points) on 4 vCPUs (Intel Xeon).", "Together these used 9.7 vCPU-minutes."]}}